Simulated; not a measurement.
{"formula": "LiLa2CrO6", "space_group": "P-1", "property": "refractive index and optical absorption", "method": {"name": "r²SCAN+U by independent particles, moved to HSE06's gap, without excitons, local fields, phonons or spin–orbit coupling", "program": "dft", "known_error": "We have no test on magnets, and in our tests on 54 other crystals with direct gaps over 1.2 eV, it missed the refractive index measured below the gap by 3% on average."}, "notes": ["The onsets share the error of HSE06's gap. In our tests on 44 magnetic insulators of 3d metals, HSE06 missed the measured gap, mostly an edge of absorption, by 0.7 eV on average, and was usually too wide.", "Coordinates of k are in the reciprocal axes of the conventional cell.", "The remaining notes are on the crystal's structure and ground state.", "r²SCAN+U can choose the wrong magnetic order, or give one to a crystal that really has none."], "caution": "Some of these results are doubtful; see the notes after them.", "structure": {"cell": {"a": 5.785, "b": 5.797, "c": 8.545, "alpha": 101.21, "beta": 97.86, "gamma": 92.23}, "sites": [["Li", "2i", 0.167, 0.1644, 0.4992], ["La", "2i", 0.0354, 0.2964, 0.1504], ["La", "2i", 0.4733, 0.2062, 0.8507], ["Cr", "2i", 0.3207, 0.7071, 0.5585], ["O", "2i", 0.142, 0.9257, 0.6329], ["O", "2i", 0.2442, 0.477, 0.6421], ["O", "2i", 0.2481, 0.4944, 0.9959], ["O", "2i", 0.25, 0.9952, 0.0013], ["O", "2i", 0.2668, 0.6669, 0.3585], ["O", "2i", 0.4048, 0.1757, 0.3555]], "relaxed_in": "r²SCAN+U (U = 1 eV on Cr)", "starting_structure": "a guess, made by putting other elements into another crystal's structure, and relaxing or resizing it with learned potentials"}, "values": {"refractive_index_at_long_wavelengths": 2.0, "electronic_permittivity": 3.99, "refractive_index_at_589_nm": 2.08, "refractive_index_at_589_nm_by_polarisation": {"at 43° from a": 1.97, "nearly perpendicular to the ab plane": 2.08, "at 45° from b": 2.17}, "birefringence_at_long_wavelengths": 0.106, "birefringence_at_589_nm": 0.194, "abbe_number": null, "onset_of_direct_absorption_at_1_per_μm_eV": 2.32, "onset_above_band_gap_eV": 0.02, "onset_of_direct_absorption_at_10_per_μm_eV": 4.61, "direct_absorption_at_589_nm_per_μm": 0, "efficiency_of_an_ideal_solar_cell_0.5_μm_thick_by_direct_absorption_percent": 9.0}, "ground_state": {"method": "r²SCAN+U", "program": "dft", "energy_above_hull_meV_per_atom": 0, "magnetic_order": "ferromagnetic", "kind_of_order_is_decided_in_this_method": false}, "notes_on_the_results": {"notes": ["Every transition is moved up by 1.68 eV, which makes the least direct gap 2.32 eV, as in HSE06. That is also its band gap, to within 0.02 eV.", "The transition across r²SCAN+U's least direct gap, at a point near k = (0.22, −0.19, 0.22), is weak: its Kane energy 2|p|²/m is 0.01 eV, as a mean over polarisations. No transition at that point up to 3.0 eV higher has a mean Kane energy of 1 eV.", "Some polarisation reaches 1 per μm at 2.32 eV, but from 2.78 to 3.74 eV none does, and only at 4.08 eV do they all. The first polarisation lies at 44° from b and the last at 46° from a, 88° apart. In between, the strongest absorption falls back to 0.00 per μm, at 3.10 eV.", "Up to 9 eV, the mean ε₂, smoothed by 0.1 eV, has a peak of 4.1 at 7.8 eV.", "The mean index rises by 0.0335 from 656 to 486 nm, for an Abbe number of 32.1, which doesn't count, since the crystal absorbs at or near those wavelengths.", "Sunlight (AM1.5G) offers 8.9 mA/cm² above the band gap of 2.30 eV, of which a film 500 nm thick on a mirror, with no reflection at its front, absorbs 4.9. With only the radiative loss of a perfect absorber with that gap, a film's efficiency would be 9.0%. That is as uncertain as the absorption near the edge.", "The shift exceeds the gap that it corrects, so the strength of the absorption near the edge is uncertain. Where that absorption is strong, the index is uncertain too, even at long wavelengths. In a magnet one shift for all transitions is crude, and those within an ion's own shell, which colour many such crystals, are missing. r²SCAN+U misplaces the f levels of La, so the transitions from or to them are unreliable.", "A weaker band lies below the main absorption, and the onset at 1 per μm may be either's.", "The remaining notes are on the crystal's structure and ground state.", "The magnetic order is undecided, since the lowest states are too close to rank with confidence.", "The gap depends on the order: in r²SCAN+U and on the same k-points, another state, with opposed spins and no net moment, has a gap that is 0.11 eV wider.", "In our tests on oxides of tetravalent or pentavalent Cr, so narrow a gap in r²SCAN with a U was typically a quarter of HSE06's. So it may be several times too narrow, though the only one that we could set against measurement was too wide."]}, "run_times": {"this_property": ["HSE06 single point with band energies (20 atoms, 32 k-points, bands at 7 k-points, spin-polarised): 1.9 min on 16 vCPUs (Intel Xeon).", "r²SCAN+U single point with independent-particle optics (20 atoms, 192 k-points, 96-point k-mesh for the optics, 194 bands, k·p interpolation between the k-points, spin-polarised): 52 s on 16 vCPUs (AMD EPYC).", "r²SCAN+U single point with independent-particle optics (20 atoms, 192 k-points, 1 k-point for the optics, 84 empty bands, spin-polarised): 2.0 min on 16 vCPUs (Intel Xeon).", "Together these used 77 vCPU-minutes."]}}